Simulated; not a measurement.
{"formula": "Hf2Nb4C3S3", "space_group": "C2/c", "property": "relaxed structure and formation energy", "method": {"name": "r²SCAN", "program": "dft", "known_error": "On compounds other than oxides and halides in our tests, it missed measured formation enthalpies by 0.06 eV per atom and volumes by 1.6% on average. Its competing phases and elements may have used any of our builds. Put on one zero, their energies agreed within 0.13 meV per atom in nine of ten, but about one magnetic run in fifty ended in another state."}, "notes": ["A learned potential took the relaxation's first steps, and DFT finished it. No distortion of lower symmetry was looked for, except any that an order of spins or orbitals brings, so the crystal may be unstable against one.", "The values with spin–orbit coupling rest on a further run, with no atom moved. All the others leave it out.", "The hull is built from a list of measured and predicted phases of these elements, in the same method. Most of those were relaxed by a learned potential and then loosely by DFT, which in a few left the potential's cell as it was.", "In our tests the cohesive energies of 22 transition metals missed by 0.4 eV per atom on average, and a compound carries its elements' errors in proportion.", "The states at the Fermi level are averaged over about 0.1 eV.", "A label such as Nb1 counts that element's sites, in the structure's order.", "Our list of phases has no other structure of this formula, so none was compared."], "structure": {"cell": {"a": 10.059, "b": 5.831, "c": 12.073, "beta": 106.02}, "sites": [["Hf", "8f", 0.0512, 0.0843, 0.8982], ["Nb", "8f", 0.1146, 0.4219, 0.0919], ["Nb", "8f", 0.2166, 0.4152, 0.408], ["C", "4c", 0.25, 0.25, 0], ["C", "8f", 0.0808, 0.2432, 0.5], ["S", "4e", 0, 0.5753, 0.25], ["S", "8f", 0.1708, 0.0888, 0.2496]], "relaxed_in": "r²SCAN", "before_relaxation": {"source": "a calculated one from the Open Quantum Materials Database", "space_group": "C2/c", "cell": {"a": 10.029, "b": 5.802, "c": 12.206, "beta": 105.81}, "sites": [["Hf", "8f", 0.0503, 0.0839, 0.8977], ["Nb", "8f", 0.1148, 0.4196, 0.0935], ["Nb", "8f", 0.2175, 0.4156, 0.4066], ["C", "4c", 0.25, 0.25, 0], ["C", "8f", 0.0814, 0.2449, 0.5], ["S", "4e", 0, 0.5754, 0.25], ["S", "8f", 0.1705, 0.0875, 0.2498]]}}, "values": {"formation_energy_eV_per_atom": -1.14, "energy_above_hull_meV_per_atom": 0, "cohesive_energy_eV_per_atom": 6.99, "band_gap_eV": 0.0, "states_at_fermi_level_per_eV_per_atom": 0.29, "unenhanced_sommerfeld_coefficient_mJ_per_K2_per_mol_of_atoms": 0.68, "density_g_per_cm3": 8.4, "volume_Å3_per_atom": 14.18, "magnetic_order": "none", "formation_energy_with_spin_orbit_eV_per_atom": -1.139, "band_gap_with_spin_orbit_eV": 0.0, "states_at_fermi_level_with_spin_orbit_per_eV_per_atom": 0.29, "dimensions_of_bonding": 3, "is_polar": false, "nearest_neighbours_Å": {"Nb–C": 2.22, "Hf–C": 2.24, "Hf–S": 2.62}, "neighbours": {"Hf": "3 C (1 at 2.24, 1 at 2.25 and 1 at 2.26 Å), 3 S (1 at 2.62, 1 at 2.63 and 1 at 2.64 Å), 8 Nb at 2.98 to 3.41 Å and 2 Hf at 3.08 and 3.44 Å [HfC₃S₃ octahedron, angles 82 to 96°]", "Nb1": "3 C (1 at 2.22 and 2 at 2.23 Å), 3 S (2 at 2.64 and 1 at 2.67 Å), 5 Nb (2 at 2.85 to 2.87 and 3 at 3.33 to 3.41 Å) and 4 Hf at 2.99 to 3.41 Å [NbC₃S₃ octahedron, angles 77 to 100°]", "Nb2": "3 C (1 at 2.22 and 2 at 2.23 Å), 3 S (1 at 2.64, 1 at 2.65 and 1 at 2.67 Å), 5 Nb (2 at 2.85 to 2.88 and 3 at 3.33 to 3.41 Å) and 4 Hf (1 at 2.98 and 3 at 3.34 to 3.40 Å) [NbC₃S₃ octahedron, angles 77 to 100°]", "C1 and C2": "4 Nb at 2.22 to 2.23 Å and 2 Hf at 2.24 to 2.26 Å", "S1 and S2": "2 Hf at 2.62 to 2.64 Å and 4 Nb at 2.64 to 2.67 Å"}, "lowest_mixture_of_other_formulas": [{"formula": "Nb6C5", "space_group": "P3_112", "share_of_atoms": 0.344, "formation_energy_eV_per_atom": -0.702, "structure_is_by_analogy": true}, {"formula": "Hf2CS", "space_group": "P6_3/mmc", "share_of_atoms": 0.333, "formation_energy_eV_per_atom": -1.489, "structure_is_from": "the Materials Project"}, {"formula": "Nb3S4", "space_group": "P6_3/m", "share_of_atoms": 0.292, "formation_energy_eV_per_atom": -1.303, "structure_is_from": "the Materials Project"}, {"formula": "Nb2C", "space_group": "Pnma", "share_of_atoms": 0.031, "formation_energy_eV_per_atom": -0.591, "structure_is_from": "the Materials Project"}], "energy_above_that_mixture_meV_per_atom": -4}, "notes_on_the_results": {"notes": ["Through its 3 C and 3 S, Hf shares a face with 1 Hf, edges with 1 Hf and 8 Nb, and corners with 1 Hf (Hf–C–Hf 180°) and 8 Nb. Through its 3 C and 3 S, each Nb shares a face with 1 Nb, edges with 4 Hf and 5 Nb, and corners with 4 Hf and 5 Nb (Nb–C/S–Nb 139 to 180°).", "The formation energy is relative to hcp Hf, bcc Nb, graphite and orthorhombic S₈.", "No lower state came from starting with parallel spins."]}, "run_times": {"relaxation_and_ground_state": ["The learned potential PET-MAD, first guess at the structure, which DFT may not use (24 atoms): 15 s on 4 vCPUs (AMD EPYC).", "r²SCAN single point (24 atoms, 30 k-points, spin-polarised): 53 s on 4 vCPUs (Intel Xeon).", "r²SCAN single point, 4 runs (24 atoms): from 10 s (100 k-points, light settings) to 22 s (100 k-points, spin-polarised, light settings) on 16 vCPUs, summing to 66 s.", "r²SCAN relaxation (24 atoms, 144 k-points, 6 steps): 48 s on 16 vCPUs (Intel Xeon).", "r²SCAN single point with band energies (24 atoms, 144 k-points, bands at 219 k-points): 31 s on 16 vCPUs (AMD EPYC).", "r²SCAN single point with density of states (24 atoms, 64 k-points, 512-point k-mesh for the density of states): 55 s on 16 vCPUs (Intel Xeon).", "r²SCAN+SOC single point with density of states (24 atoms, 64 k-points, 512-point k-mesh for the density of states): 67 s on 16 vCPUs (AMD EPYC).", "Together these used 76 vCPU-minutes."]}}